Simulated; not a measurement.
{"formula": "Hf5VFe4", "space_group": "P4/mmm", "property": "electric field gradients and quadrupole couplings", "method": {"name": "r²SCAN", "program": "dft", "known_error": "In our tests on 74 crystals, none a known magnet or with a U, 83 quadrupole couplings lay typically 10% from the measured ones, but small ones can be far off, and in four salts with nearly degenerate d orbitals Fe's Mössbauer splittings were mostly 1.6 to 3 times too large."}, "notes": ["The gradients are for atoms at rest. Vzz is the tensor's principal value of largest size. A coupling is the size of eQVzz/h, for the isotope's tabulated quadrupole moment Q (Stone, IAEA, INDC(NDS)-0833, 2021). A site's number counts its element's sites in the structure's order.", "Spin–orbit coupling is left out, which can move the gradients at and beside Hf. In our tests it moved some heavy elements' by next to nothing, and Bi's in Bi₂Se₃ by over half.", "The remaining notes are on the crystal's structure and ground state.", "r²SCAN puts the magnetic metals Cr, Fe and Co too low in energy beside many of their compounds, so one that has been made can seem unstable, most of all where that element is among its competing phases.", "r²SCAN can give a metal moments that are too large, or that the real one lacks, and can choose the wrong order."], "values": {"sites": {"Hf1": {"Vzz_1e21_V_per_m2": 0.67, "asymmetry": 0.0, "isotope": "177Hf", "quadrupole_coupling_size_MHz": 54.4, "highest_NQR_line_MHz": 11.7}, "Hf2": {"Vzz_1e21_V_per_m2": 3.54, "asymmetry": 0.14, "isotope": "177Hf", "quadrupole_coupling_size_MHz": 288, "highest_NQR_line_MHz": 61.7}, "Hf3": {"Vzz_1e21_V_per_m2": 0.63, "asymmetry": 0.14, "isotope": "177Hf", "quadrupole_coupling_size_MHz": 51.1, "highest_NQR_line_MHz": 10.9}, "V": {"Vzz_1e21_V_per_m2": 3.84, "asymmetry": 0.0, "Vzz_axis": "along c", "isotope": "51V", "quadrupole_coupling_size_MHz": 4.83, "highest_NQR_line_MHz": 1.03}, "Fe1": {"Vzz_1e21_V_per_m2": -0.35, "asymmetry": 0.0}, "Fe2": {"Vzz_1e21_V_per_m2": -0.81, "asymmetry": 0.0}}}, "structure": {"cell": {"a": 3.18, "c": 15.897}, "sites": [["Hf", "1a", 0, 0, 0], ["Hf", "2g", 0, 0, 0.1943], ["Hf", "2g", 0, 0, 0.3885], ["V", "1d", 0.5, 0.5, 0.5], ["Fe", "2h", 0.5, 0.5, 0.0979], ["Fe", "2h", 0.5, 0.5, 0.2938]], "relaxed_in": "r²SCAN", "starting_structure": "a calculated one from the Alexandria database"}, "ground_state": {"method": "r²SCAN", "program": "dft", "energy_above_hull_meV_per_atom": 51, "magnetic_order": "ferrimagnetic"}, "notes_on_the_results": {"notes": ["By Löwdin's projections, V's d orbitals hold 3.86 electrons, and dxy + dx²−y² − (dxz + dyz)/2 − dz² is +0.09, with z along the axis of Vzz. These counts move charge from anions to cations, so they compare only between sites with like neighbours, and to about 0.03 electron. A positive imbalance makes Vzz more positive, but uneven p orbitals, which aren't counted, often outweigh it.", "At Hf1, Hf2, Hf3, Fe1 and Fe2, a coarser mesh of k-points may change the gradient by up to a quarter, or by 0.04 × 10²¹ V/m² where it is small.", "The gradients are those of the magnetic state, whose order, uneven filling of the orbitals or slight distortion can give a site a gradient or an asymmetry that the structure's symmetry forbids. Where it makes a site's atoms differ, the largest is given. Vzz runs from −0.35 to +0.08 at Fe1 and from −0.81 to −0.36 at Fe2. An NQR line leaves out the hyperfine field of that order, which would split it."]}, "run_times": {"this_property": ["r²SCAN single point with electric field gradients, 2 runs (20 atoms, spin-polarised): 2.1 min (256 k-points) and 2.2 min (675 k-points) on 16 vCPUs (AMD EPYC).", "r²SCAN single point (20 atoms, 256 k-points, spin-polarised): 2.3 min on 16 vCPUs (AMD EPYC).", "Together these used 1.8 vCPU-hours."]}}